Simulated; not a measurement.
{"formula": "Tl2BaMnCl6", "space_group": "P2_1/c", "property": "Bader charges", "method": {"name": "r²SCAN+U+rVV10 (U = 1.7 eV on Mn), with Bader's analysis of the density", "program": "our DFT code", "known_error": "In our tests on over 100 crystals, our DFT code's and VASP's mean charges of an element differed by 0.01 e in the median, and by about 0.3 e at most, in perchlorates, where our DFT code's match a calculation with all the electrons."}, "notes": ["A Bader charge is not an oxidation state: in a salt it's usually smaller, and in an alloy it also counts how the atoms share the space.", "Our own script averages the atoms' charges, and gives any maximum of the density on a bond between two like atoms of a non-metal or metalloid to those atoms.", "The values leave out spin–orbit coupling.", "The remaining notes are on the crystal's structure and ground state.", "In our tests on five chlorides and bromides, the gap in r²SCAN with a U was up to 1.5 eV too narrow.", "With spin–orbit coupling a gap in r²SCAN+U+rVV10 is usually too narrow, so it needn't be nearer the real one than the gap without.", "r²SCAN+U+rVV10 can choose the wrong magnetic order, or give one to a crystal that really has none."], "caution": "The crystal's structure or ground state is in some doubt; see the notes after the results.", "values": {"mean_charges_e": {"Tl": 0.75, "Ba": 1.6, "Mn": 1.47, "Cl": -0.76}, "mean_basin_volumes_Å3": {"Tl": 31.2, "Ba": 26.8, "Mn": 11.3, "Cl": 32.0}}, "structure": {"cell": {"a": 7.018, "b": 7.905, "c": 12.819, "beta": 124.51}, "sites": [["Tl", "4e", 0.2787, 0.0805, 0.7456], ["Ba", "2a", 0, 0, 0], ["Mn", "2d", 0.5, 0, 0.5], ["Cl", "4e", 0.158, 0.0392, 0.2723], ["Cl", "4e", 0.2384, 0.6621, 0.0431], ["Cl", "4e", 0.4059, 0.218, 0.0591]], "relaxed_in": "r²SCAN+U+rVV10 (U = 1.7 eV on Mn)", "starting_structure": "a calculated one from the Alexandria database"}, "ground_state": {"method": "r²SCAN+U+rVV10", "program": "our DFT code", "energy_above_hull_meV_per_atom": 66, "magnetic_order": "ferromagnetic", "kind_of_order_is_decided_in_this_method": false}, "notes_on_the_results": {"notes": ["The remaining notes are on the crystal's structure and ground state.", "The magnetic order is undecided, since the lowest states are too close to rank with confidence. The spins lie 7.0 Å or more apart and hardly couple, so they would be paramagnetic at all but the lowest temperatures.", "The gap depends on the order: in r²SCAN+U+rVV10 and on the same k-points, another state, with opposed spins and no net moment, has a gap that is 0.22 eV wider."]}, "run_times": {"this_property": ["Our DFT code, r²SCAN+U+rVV10 single point with Bader charges (20 atoms, 72 k-points, spin-polarised): 75 s on 16 vCPUs (Intel Xeon)."]}}